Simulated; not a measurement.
{"material": "amorphous Ni₃₂Fe₃₀Ta₂₀P₁₈", "nominal_atomic_percent": {"Fe": 30.0, "Ni": 32.0, "P": 18.0, "Ta": 20.0}, "how_its_cells_were_made": "The learned potential PET-OMat-S 1.0 cooled 6 melts of about 100 atoms (starting temperature 2000 to 2400 K) at 22 to 26 K/ps, with its pressure corrected to DFT's, to 45% of their starting temperature, and then to 300 K in a few ps. VASP, in r²SCAN at one k-point, with collinear spin from a ferromagnetic start, then relaxed each glass's atoms and volume at 0 K. So fast a quench leaves more disorder than a real glass has, and the composition may really crystallise or unmix.", "cell": "Number 2 of 6. One cell's values scatter about the glass's.", "atoms_in_the_cell": {"Fe": 30, "Ni": 32, "P": 18, "Ta": 20}, "structure": {"method": "A learned potential's quench, relaxed in r²SCAN by VASP.", "cubic_cell_side_angstrom": 10.791, "positions_angstrom": {"Fe": [[0.87, 0.85, 4.83], [10.2, 7.53, 0.03], [6.21, 0.43, 0.88], [3.05, 3.15, 7.52], [7.21, 3.31, 4.15], [9.72, 5.71, 1.72], [5.73, 0.21, 6.53], [8.2, 7.69, 1.36], [4.88, 4.11, 2.59], [10.3, 9.81, 1.13], [5.78, 6.92, 1.24], [7.05, 9.91, 4.75], [6.89, 2.7, 1.89], [0.03, 5.07, 3.99], [10.29, 4.44, 6.81], [3.94, 8.06, 10.41], [8.21, 1.0, 3.2], [1.34, 7.71, 7.17], [5.5, 2.8, 6.08], [4.76, 1.63, 8.16], [8.81, 9.89, 10.09], [9.41, 3.37, 2.37], [8.46, 10.44, 7.32], [8.55, 8.14, 8.5], [9.5, 10.58, 5.22], [7.67, 1.38, 5.54], [8.03, 7.79, 5.98], [6.68, 2.31, 10.16], [3.04, 9.35, 6.44], [8.82, 3.66, 8.85]], "Ni": [[1.66, 6.9, 9.59], [9.78, 1.81, 7.26], [3.21, 7.61, 2.27], [1.91, 0.55, 0.97], [0.4, 2.49, 0.41], [0.19, 8.91, 9.05], [0.7, 3.13, 8.7], [6.53, 0.1, 9.02], [0.04, 1.22, 2.51], [10.28, 6.91, 5.58], [1.68, 3.28, 5.09], [6.83, 7.56, 3.78], [8.15, 5.66, 7.41], [2.75, 1.93, 3.09], [6.29, 7.07, 7.99], [10.22, 6.39, 8.45], [1.4, 6.21, 1.12], [2.56, 2.04, 9.85], [1.57, 5.72, 5.78], [8.8, 9.1, 3.28], [0.91, 8.95, 5.15], [3.7, 5.82, 0.68], [0.57, 10.49, 7.04], [2.65, 0.3, 8.13], [8.59, 5.22, 4.97], [2.88, 4.68, 9.38], [5.44, 8.22, 5.97], [7.16, 2.11, 7.74], [5.88, 4.49, 0.26], [4.71, 9.27, 8.25], [4.6, 2.3, 1.04], [3.79, 4.82, 5.95]], "P": [[8.62, 1.16, 9.03], [2.5, 8.95, 8.8], [7.89, 9.97, 1.47], [5.28, 6.3, 9.84], [0.87, 3.23, 2.82], [1.13, 1.9, 6.88], [9.0, 6.9, 3.65], [4.96, 6.4, 3.23], [8.3, 3.97, 0.44], [4.45, 3.15, 9.85], [3.93, 3.21, 4.49], [4.62, 9.85, 4.76], [1.38, 5.33, 7.94], [7.73, 3.74, 6.4], [3.96, 0.43, 1.82], [10.77, 10.03, 3.41], [6.74, 9.13, 7.53], [10.06, 8.72, 6.84]], "Ta": [[4.09, 10.72, 10.21], [7.32, 5.26, 2.49], [5.33, 9.18, 2.37], [0.59, 7.55, 3.01], [3.19, 7.42, 4.87], [8.89, 1.44, 0.65], [1.82, 8.88, 0.56], [0.39, 0.63, 9.51], [3.3, 1.06, 5.76], [2.52, 10.02, 3.41], [10.76, 4.86, 10.38], [7.89, 6.1, 10.05], [5.69, 4.42, 8.13], [9.8, 2.71, 4.78], [6.03, 5.75, 5.58], [5.46, 1.31, 3.68], [6.44, 8.73, 10.32], [2.51, 3.7, 0.93], [3.73, 6.74, 7.75], [2.61, 5.15, 3.3]]}}, "density": {"method": "The volume that VASP's r²SCAN gave after the learned potential's quench.", "known_error": "Against 31 measured amorphous metals it was 3% high on average, and its root-mean-square error in a change was 9%.", "g_per_cm3": 10.2}}